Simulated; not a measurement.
{"formula": "V5RuSi2", "space_group": "P-4m2", "property": "phonon-limited electrical resistivity", "method": {"name": "Harmonic phonons and their coupling to the electrons by linear response in r²SCAN, without spin–orbit coupling, and then the Boltzmann equation, whose result our own script scales to the converged plasma energy", "program": "dft", "known_error": "In our tests it gave 0.35 to 1.6 times the measured resistivities of 37 compounds, and typically 0.85 times."}, "notes": ["The mesh of phonons stands for a supercell 14 Å wide. The electrons' smearing of 0.4 eV, with which the phonons were calculated, can hide a weak charge-density wave. For the sums over the Fermi surface, the phonons and their coupling were interpolated onto a much denser mesh.", "The resistivity that is given without an axis is the inverse of the conductivity's mean over directions, the mean free path is a mean too, and the plasma energy a root mean square.", "In our tests on 20 superconductors, λ in r²SCAN was typically 1.5 times the value inferred from experiment."], "caution": "Some of these results are doubtful; see the notes after them.", "structure": {"cell": {"a": 4.644, "c": 4.706}, "sites": [["V", "1a", 0, 0, 0], ["V", "4k", 0.2514, 0.5, 0.2488], ["Ru", "1d", 0, 0, 0.5], ["Si", "2g", 0, 0.5, 0.7579]], "relaxed_in": "r²SCAN", "starting_structure": "a guess, made by putting other elements into another crystal's structure, and relaxing or resizing it with learned potentials"}, "values": {"resistivity_300K_microohm_cm": 50, "resistivity_by_axis_300K_microohm_cm": {"a": 56, "c": 40}, "resistivity_rise_300K_percent_per_K": 0.41, "resistivity_77K_microohm_cm": 3.4, "resistivity_of_8nm_wire_along_best_of_three_axes_300K_microohm_cm": 59, "current_weighted_mean_free_path_300K_nm": 3.5, "drude_lifetime_300K_fs": 11, "electronic_thermal_conductivity_by_wiedemann_franz_300K_W_per_m_K": 15, "plasma_energy_eV": 3.0, "plasma_energy_by_axis_eV": {"a": 2.8, "c": 3.4}, "root_mean_square_fermi_speed_1e6_m_per_s": 0.3, "states_of_both_spins_at_fermi_level_per_eV_per_atom": 0.48, "electron_phonon_coupling_lambda": 0.41, "transport_electron_phonon_coupling": 0.43, "phonon_energy_below_which_half_of_the_transport_coupling_lies_meV": 31, "phonon_energy_below_which_half_of_the_resistivity_at_77K_lies_meV": 27}, "ground_state": {"method": "r²SCAN", "program": "dft", "energy_above_hull_meV_per_atom": 0, "magnetic_order": "none"}, "notes_on_the_results": {"notes": ["In μΩ cm, the resistivity is 1207 times the transport coupling, λ_tr, over the square of the plasma energy in eV, times 0.88 for how fully 300 K excites the phonons, and times 0.99 for the rest: the current favours the states that scatter least, and the bands change within kT of the Fermi level. The rise with temperature and the value at 77 K are by Ziman's formula, which at 77 K lay 10 to 80% above the full Boltzmann equation in our tests.", "The wire is a square one along c, the best of three directions at right angles, whose walls scatter every electron diffusely. Wires in other directions may differ: in our two tests on cubic metals, they gave up to 7% more in NiAl, and about twice as much in ReO₃.", "The mean free path isn't scaled to the converged plasma energy, and its convergence with the mesh for the Fermi surface wasn't checked. With an eighth of the points on the mesh for the Fermi surface, the resistivity comes out within 1%, and the wire's differs by 1%. The full mesh's density of states is within 3% of the converged one. The phonons' own mesh wasn't refined. The phonons were calculated directly at none of the wavevectors that would double the primitive cell, so an instability there could be missed."]}, "run_times": {"this_property": ["r²SCAN single point, 2 runs (8 atoms): 6 s (5×5×5 k-mesh) and 19 s (864 k-points) on 4 vCPUs (Intel Xeon).", "r²SCAN relaxation (8 atoms, 360 k-points, 3 steps): 15 s on 4 vCPUs (Intel Xeon).", "r²SCAN DFPT electron–phonon coupling with its ground state, Boltzmann resistivity and Eliashberg equations (8 atoms, 6×6×6 k-mesh, 3×3×3 q-mesh, 18×18×18 fine k- and q-mesh): 8.3 min on 60 vCPUs (Intel Xeon).", "Together these used 8.3 vCPU-hours."]}}